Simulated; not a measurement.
{"formula": "Ag6GaAl5", "space_group": "C2/m", "property": "electric field gradients and quadrupole couplings", "method": {"name": "r²SCAN", "program": "dft", "known_error": "In our tests on 74 crystals, 83 quadrupole couplings of various elements lay typically 10% from the measured ones, and within 25% four times in five, though small ones can be far off."}, "notes": ["The gradients are for atoms at rest. Vzz is the tensor's principal value of largest size. A coupling is the size of eQVzz/h, for the isotope's tabulated quadrupole moment Q (Stone, IAEA, INDC(NDS)-0833, 2021). A site's number counts its element's sites in the structure's order."], "caution": "Some of these results are doubtful; see the notes after them.", "structure": {"cell": {"a": 9.118, "b": 8.657, "c": 5.132, "beta": 101.87}, "sites": [["Ag", "4i", 0.2527, 0, 0.7452], ["Ag", "8j", 0.2463, 0.3323, 0.75], ["Ga", "2a", 0, 0, 0], ["Al", "2d", 0, 0.5, 0.5], ["Al", "4g", 0, 0.3326, 0], ["Al", "4h", 0, 0.1652, 0.5]], "relaxed_in": "r²SCAN", "starting_structure": "a calculated one from the Alexandria database"}, "values": {"sites": {"Ag1": {"Vzz_1e21_V_per_m2": -2.51, "asymmetry": 0.7}, "Ag2": {"Vzz_1e21_V_per_m2": -2.11, "asymmetry": 0.59}, "Ga": {"Vzz_1e21_V_per_m2": 2.28, "asymmetry": 0.87, "isotope": "69Ga", "quadrupole_coupling_size_MHz": 9.44, "highest_NQR_line_MHz": 5.28}, "Al1": {"Vzz_1e21_V_per_m2": -1.25, "asymmetry": 0.29, "Vzz_axis": "at 33° to its shortest bond (to Ag)", "isotope": "27Al", "quadrupole_coupling_size_MHz": 4.43, "highest_NQR_line_MHz": 1.31}, "Al2": {"Vzz_1e21_V_per_m2": -1.1, "asymmetry": 0.01, "Vzz_axis": "at 33° to its shortest bond (to Ag)", "isotope": "27Al", "quadrupole_coupling_size_MHz": 3.88, "highest_NQR_line_MHz": 1.17}, "Al3": {"Vzz_1e21_V_per_m2": 1.21, "asymmetry": 0.9, "Vzz_axis": "at 83° to its shortest bond (to Ag)", "isotope": "27Al", "quadrupole_coupling_size_MHz": 4.27, "highest_NQR_line_MHz": 1.15}}}, "ground_state": {"method": "r²SCAN", "program": "dft", "energy_above_hull_meV_per_atom": 41, "magnetic_order": "none"}, "notes_on_the_results": {"notes": ["By Löwdin's projections, Al1's p orbital along the axis of Vzz holds 0.98 electrons, and the two across it 0.73 each on average; Al2's p orbital along the axis of Vzz holds 0.98 electrons, and the two across it 0.73 each on average; Al3's p orbital along the axis of Vzz holds 0.70 electrons, and the two across it 0.85 each on average. These counts move charge from anions to cations, so they compare only between sites with like neighbours, and to about 0.03 electron. In our tests such counts followed large changes of a gradient, but not always those of about 10%.", "At Ag1, Ag2 and Ga, a coarser mesh of k-points may change the gradient by up to a quarter, or by 0.04 × 10²¹ V/m² where it is small.", "Where the asymmetry is near 1, Vzz's sign and axis say little."]}, "run_times": {"this_property": ["r²SCAN single point with electric field gradients, 2 runs (12 atoms): 11 s (480 k-points) and 19 s (1,008 k-points) on 16 vCPUs (AMD EPYC).", "r²SCAN single point (12 atoms, 480 k-points): 17 s on 16 vCPUs (AMD EPYC).", "Together these used 13 vCPU-minutes."]}}